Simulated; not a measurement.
{"formula": "Au4InGeSb2", "space_group": "Fmmm", "property": "Bader charges", "method": {"name": "r²SCAN, with Bader's analysis of the density", "program": "our DFT code", "known_error": "In our tests on over 100 crystals, our DFT code's and VASP's mean charges of an element differed by 0.01 e in the median, and by about 0.3 e at most, in perchlorates, where our DFT code's match a calculation with all the electrons."}, "notes": ["A Bader charge is not an oxidation state: in a salt it's usually smaller, and in an alloy it also counts how the atoms share the space.", "Our own script averages the atoms' charges, and gives any maximum of the density on a bond between two like atoms of a non-metal or metalloid to those atoms.", "Electrons between the atoms, as in an electride, count as an atom's unless the density has a maximum there.", "The values leave out spin–orbit coupling."], "structure": {"cell": {"a": 7.92, "b": 7.968, "c": 11.278}, "sites": [["Au", "8e", 0.25, 0.25, 0], ["Au", "8i", 0, 0, 0.2588], ["In", "4a", 0, 0, 0], ["Ge", "4b", 0, 0, 0.5], ["Sb", "8f", 0.25, 0.25, 0.25]], "relaxed_in": "r²SCAN", "starting_structure": "a calculated one from the Alexandria database"}, "values": {"mean_charges_e": {"Au": -0.6, "In": 0.78, "Ge": 0.47, "Sb": 0.58}, "mean_basin_volumes_Å3": {"Au": 24.3, "In": 19.1, "Ge": 17.9, "Sb": 21.8}}, "ground_state": {"method": "r²SCAN", "program": "our DFT code", "energy_above_hull_meV_per_atom": 91, "magnetic_order": "none"}, "notes_on_the_results": {"notes": ["The remaining notes are on the crystal's structure and ground state.", "The crystal's structure is within 0.1 Å of space group I4/mmm."]}, "run_times": {"this_property": ["Our DFT code, r²SCAN single point with Bader charges (8 atoms, 576 k-points): 32 s on 4 vCPUs (AMD EPYC)."]}}